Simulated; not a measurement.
{"formula": "Y2Ir4ZnGe3", "space_group": "P-4m2", "property": "electric field gradients and quadrupole couplings", "method": {"name": "r²SCAN", "program": "dft", "known_error": "These runs use's own PAW data, which differ from the ground state's."}, "notes": ["The gradients are for atoms at rest. Vzz is the tensor's principal value of largest size. A coupling is the size of eQVzz/h, for the isotope's tabulated quadrupole moment Q (Stone, IAEA, INDC(NDS)-0833, 2021). A site's number counts its element's sites in the structure's order.", "Spin–orbit coupling is left out, which can move the gradients at and beside Ir. In our tests it moved some heavy elements' by next to nothing, and Bi's in Bi₂Se₃ by over half."], "caution": "Some of these results are doubtful; see the notes after them.", "structure": {"cell": {"a": 4.143, "c": 10.28}, "sites": [["Y", "2g", 0, 0.5, 0.2494], ["Ir", "1a", 0, 0, 0], ["Ir", "1b", 0.5, 0.5, 0], ["Ir", "2g", 0, 0.5, 0.6356], ["Zn", "1c", 0.5, 0.5, 0.5], ["Ge", "1d", 0, 0, 0.5], ["Ge", "2g", 0, 0.5, 0.8689]], "relaxed_in": "r²SCAN", "starting_structure": "a calculated one from the Alexandria database"}, "values": {"sites": {"Y": {"Vzz_1e21_V_per_m2": 2.56, "asymmetry": 0.05}, "Ir1": {"Vzz_1e21_V_per_m2": 10.7, "asymmetry": 0.0, "Vzz_axis": "along c", "isotope": "191Ir", "quadrupole_coupling_size_MHz": 212, "highest_NQR_line_MHz": 106}, "Ir2": {"Vzz_1e21_V_per_m2": 9.62, "asymmetry": 0.0, "Vzz_axis": "along c", "isotope": "191Ir", "quadrupole_coupling_size_MHz": 190, "highest_NQR_line_MHz": 94.9}, "Ir3": {"Vzz_1e21_V_per_m2": 14.3, "asymmetry": 0.23, "Vzz_axis": "at right angles to c", "isotope": "191Ir", "quadrupole_coupling_size_MHz": 283, "highest_NQR_line_MHz": 143}, "Zn": {"Vzz_1e21_V_per_m2": -0.8, "asymmetry": 0.0, "isotope": "67Zn", "quadrupole_coupling_size_MHz": 2.37, "highest_NQR_line_MHz": 0.71}, "Ge1": {"Vzz_1e21_V_per_m2": -2.03, "asymmetry": 0.0, "isotope": "73Ge", "quadrupole_coupling_size_MHz": 9.62, "highest_NQR_line_MHz": 1.6}, "Ge2": {"Vzz_1e21_V_per_m2": -6.01, "asymmetry": 0.04, "isotope": "73Ge", "quadrupole_coupling_size_MHz": 28.5, "highest_NQR_line_MHz": 4.75}}}, "ground_state": {"method": "r²SCAN", "program": "dft", "energy_above_hull_meV_per_atom": 47, "magnetic_order": "none"}, "notes_on_the_results": {"notes": ["By Löwdin's projections in the DFT code, Ir1's d orbitals hold 8.11 electrons, and dxy + dx²−y² − (dxz + dyz)/2 − dz² is −0.17, with z along the axis of Vzz; Ir2's d orbitals hold 8.11 electrons, and dxy + dx²−y² − (dxz + dyz)/2 − dz² is −0.16, with z along the axis of Vzz; Ir3's d orbitals hold 8.30 electrons, and dxy + dx²−y² − (dxz + dyz)/2 − dz² is −0.14, with z along the axis of Vzz. These counts move charge from anions to cations, so they compare only between sites with like neighbours, and to about 0.03 electron. A positive imbalance makes Vzz more positive, but uneven p orbitals, which aren't counted, often outweigh it.", "The gradient at Ir1, Ir2 and Ir3 is less sure than the known error says.", "At Y, Zn, Ge1 and Ge2, a coarser mesh of k-points may change the gradient by up to a quarter, or by 0.04 × 10²¹ V/m² where it is small."]}, "run_times": {"this_property": ["r²SCAN single point with electric field gradients (10 atoms, 2,250 k-points): 95 s on 4 vCPUs (Intel Xeon).", "r²SCAN single point with electric field gradients on a coarser k-mesh as a check (10 atoms, 1,024 k-points): 1.7 min on 4 vCPUs (Intel Xeon).", "r²SCAN single point (10 atoms, 486 k-points): 43 s on 4 vCPUs (AMD EPYC).", "Together these used 16 vCPU-minutes."]}}